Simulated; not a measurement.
{"formula": "Mn2IrN", "space_group": "P-6m2", "property": "relaxed structure and formation energy", "method": {"name": "r²SCAN", "program": "dft", "known_error": "On magnetic metals in our tests, it missed measured formation enthalpies by 0.08 eV per atom and volumes by 2% on average. Its competing phases and elements may have used any of our builds. Put on one zero, their energies agreed within 0.13 meV per atom in nine of ten, but about one magnetic run in fifty ended in another state."}, "notes": ["A learned potential took the relaxation's first steps, and DFT finished it. No distortion of lower symmetry was looked for, except any that an order of spins or orbitals brings, so the crystal may be unstable against one.", "The values with spin–orbit coupling rest on a further run, with no atom moved and the spins started along c. All the others leave it out.", "The hull is built from a list of measured and predicted phases of these elements, in the same method. Most of those were relaxed by a learned potential and then loosely by DFT, which in a few left the potential's cell as it was.", "In our tests the cohesive energies of 22 transition metals missed by 0.4 eV per atom on average, and a compound carries its elements' errors in proportion.", "The states at the Fermi level are averaged over about 0.1 eV.", "The formation energy is relative to antiferromagnetic δ-Mn (lower in r²SCAN than its usual form), fcc Ir and N₂ molecules.", "Our list of phases has no other structure of this formula, so none was compared.", "A non-collinear magnetic order, of which none was calculated, may be lower.", "r²SCAN can give a metal moments that are too large, or that the real one lacks, and can choose the wrong order.", "r²SCAN's large moments on Mn made several metals' volumes over 5% too large in our tests."], "values": {"formation_energy_eV_per_atom": -0.392, "energy_above_hull_meV_per_atom": 137, "cohesive_energy_eV_per_atom": 4.98, "band_gap_eV": 0.0, "states_at_fermi_level_per_eV_per_atom": 0.48, "unenhanced_sommerfeld_coefficient_mJ_per_K2_per_mol_of_atoms": 1.13, "density_g_per_cm3": 11.58, "volume_Å3_per_atom": 11.34, "magnetic_order": "antiferromagnetic", "kind_of_order_is_decided_in_this_method": true, "net_moment_μB_per_formula_unit": 0.0, "formation_energy_with_spin_orbit_eV_per_atom": -0.391, "band_gap_with_spin_orbit_eV": 0.0, "states_at_fermi_level_with_spin_orbit_per_eV_per_atom": 0.49, "dimensions_of_bonding": 3, "is_polar": false, "nearest_neighbours_Å": {"Mn–N": 2.05, "Mn–Ir": 2.65}, "neighbours": {"Mn": "3 N at 2.05 Å, 7 Mn (1 at 2.53 and 6 at 2.79 Å) and 3 Ir at 2.65 Å", "Ir": "6 Mn at 2.65 Å and 6 Ir at 2.79 Å [anticuboctahedron]", "N": "6 Mn at 2.05 Å [NMn₆ trigonal prism]"}, "lowest_mixture_of_other_formulas": [{"formula": "MnIr", "space_group": "P4/mmm", "share_of_atoms": 0.5, "formation_energy_eV_per_atom": -0.471, "structure_is_by_analogy": true}, {"formula": "MnN", "space_group": "Fm-3m", "share_of_atoms": 0.5, "formation_energy_eV_per_atom": -0.587, "structure_is_from": "the Materials Project"}], "energy_above_that_mixture_meV_per_atom": 137}, "structure": {"cell": {"a": 2.787, "c": 6.74}, "sites": [["Mn", "2g", 0, 0, 0.3122], ["Ir", "1c", "1/3", "2/3", 0], ["N", "1d", "1/3", "2/3", 0.5]], "relaxed_in": "r²SCAN", "before_relaxation": {"source": "a calculated one from the Open Quantum Materials Database", "space_group": "P-6m2", "cell": {"a": 2.664, "c": 6.661}, "sites": [["Mn", "2g", 0, 0, 0.3161], ["Ir", "1c", "1/3", "2/3", 0], ["N", "1d", "1/3", "2/3", 0.5]]}}, "notes_on_the_results": {"notes": ["Through its 3 N, Mn shares a face with 1 Mn, and corners with 12 Mn (Mn–N–Mn 86 to 134°). That count leaves out Ir.", "In its magnetic order, a distortion strains the crystal by up to 0.6% and shifts atoms by up to 0.05 Å, which is averaged out in the structure that is given. Before that averaging, Mn has 3 N (1 at 2.03 and 2 at 2.06 Å)."]}, "run_times": {"relaxation_and_ground_state": ["The learned potential PET-OMat, first guess at the structure, which DFT may not use (4 atoms): 11 s on 4 vCPUs (AMD EPYC).", "r²SCAN single point, 29 runs: from 5 s (4 atoms, 735 k-points, spin-polarised, light settings) to 47 s (8 atoms, 588 k-points, spin-polarised, light settings) on 4 vCPUs, summing to 8.7 min.", "r²SCAN single point, 8 runs (spin-polarised): from 10 s (16 atoms, 288 k-points, light settings) to 2.6 min (16 atoms, 2,744 k-points) on 16 vCPUs, summing to 5.0 min.", "r²SCAN relaxation, 2 runs (4 atoms, spin-polarised): 11 s (1,014 k-points, 7 steps) and 26 s (1,176 k-points, 14 steps) on 4 vCPUs (AMD EPYC).", "r²SCAN relaxation, 7 runs (spin-polarised): from 12 s (8 atoms, 480 k-points, 7 steps) to 27 s (16 atoms, 240 k-points, 8 steps) on 16 vCPUs, summing to 2.2 min.", "r²SCAN single point with band energies (16 atoms, 2,744 k-points, bands at 220 k-points, spin-polarised): 2.6 min on 16 vCPUs (Intel Xeon).", "r²SCAN single point with density of states (16 atoms, 162 k-points, 1,296-point k-mesh for the density of states, spin-polarised): 34 s on 16 vCPUs (AMD EPYC).", "r²SCAN+SOC single point with density of states (16 atoms, 162 k-points, 1,296-point k-mesh for the density of states): 57 s on 16 vCPUs (AMD EPYC).", "Together these used 3.7 vCPU-hours."]}}